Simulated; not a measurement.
{"formula": "C11H9Cl2NO5", "space_group": "P-1", "property": "band gap", "method": {"name": "HSE06, without phonons or spin–orbit coupling, but for the values that name the coupling", "program": "dft", "known_error": ""}, "notes": ["Coordinates of k are in the reciprocal axes of the conventional cell."], "structure": {"cell": {"a": 6.638, "b": 9.375, "c": 9.602, "alpha": 90.39, "beta": 102.82, "gamma": 102.7}, "sites": [["C", "2i", 0.1997, 0.4422, 0.1845], ["C", "2i", 0.1984, 0.0516, 0.7717], ["C", "2i", 0.219, 0.942, 0.6829], ["C", "2i", 0.2154, 0.4384, 0.0265], ["C", "2i", 0.2276, 0.5828, 0.2555], ["C", "2i", 0.2602, 0.7091, 0.1854], ["C", "2i", 0.254, 0.2253, 0.5994], ["C", "2i", 0.2614, 0.977, 0.5503], ["C", "2i", 0.2697, 0.5719, 0.9646], ["C", "2i", 0.2793, 0.1199, 0.508], ["C", "2i", 0.3013, 0.709, 0.0371], ["H", "2i", 0.1707, 0.0355, 0.8781], ["H", "2i", 0.2018, 0.2662, 0.8013], ["H", "2i", 0.2025, 0.8318, 0.7185], ["H", "2i", 0.2375, 0.1644, 0.1508], ["H", "2i", 0.2623, 0.3382, 0.5737], ["H", "2i", 0.2784, 0.8928, 0.4789], ["H", "2i", 0.2868, 0.9238, 0.1862], ["H", "2i", 0.3107, 0.1499, 0.4049], ["H", "2i", 0.4275, 0.1227, 0.1008], ["O", "2i", 0.1641, 0.3254, 0.2415], ["O", "2i", 0.1817, 0.3145, 0.9662], ["O", "2i", 0.2698, 0.8353, 0.2475], ["O", "2i", 0.3107, 0.0855, 0.1469], ["O", "2i", 0.3624, 0.8308, 0.9914], ["N", "2i", 0.2157, 0.1884, 0.7275], ["Cl", "2i", 0.2076, 0.5896, 0.4316], ["Cl", "2i", 0.3112, 0.5702, 0.7926]], "relaxed_in": "r²SCAN+rVV10", "starting_structure": "a measured one from the Crystallography Open Database"}, "values": {"band_gap_eV": 2.35, "gap_type": "direct", "valence_top_at": "zone-boundary point k = (0, 0.5, 0)", "conduction_bottom_at": "zone-boundary point k = (0, 0.5, 0)", "least_direct_gap_eV": 2.35, "band_gap_with_spin_orbit_eV": 2.35}, "ground_state": {"method": "r²SCAN+rVV10", "program": "dft", "energy_above_hull_meV_per_atom": 272, "band_gap_eV": 1.6, "magnetic_order": "none"}, "notes_on_the_results": {"notes": ["Spin–orbit coupling doesn't change the gap in r²SCAN on this structure, and so is taken not to change HSE06's.", "The remaining notes are on the crystal's structure and ground state.", "Its volume ends 7% smaller than in the measured structure from which it began. The calculation leaves out thermal and zero-point expansion."]}, "run_times": {"this_property": ["HSE06 single point with band energies (56 atoms, 24 k-points, bands at 4 k-points): 28 s on 32 vCPUs (AMD EPYC).", "r²SCAN single point, 2 runs (56 atoms): 11 s (24 k-points) and 19 s (72 k-points) on 16 vCPUs (AMD EPYC).", "r²SCAN single point with band energies, 2 runs (56 atoms, 24 k-points): 14 s (bands at 24 k-points) and 22 s (bands at 103 k-points) on 16 vCPUs (AMD EPYC).", "r²SCAN+SOC single point with band energies (56 atoms, 24 k-points, with a search for the band edges over many further k-points): 47 s on 16 vCPUs (AMD EPYC).", "Together these used 45 vCPU-minutes.", "Of these, the runs added for a study of the band edges with spin–orbit coupling (methods run: r²SCAN, r²SCAN+SOC) used 30 vCPU-minutes.", "A calculation may also rest on runs that weren't added for it."]}}